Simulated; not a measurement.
{"material": "amorphous Sb₂₂Ge₈Te₇₀", "family": "selector and phase-change alloys", "design": {"base": "Te", "second": "Ge", "second_percent": 8, "third": "Sb", "third_percent": 22, "fourth": null, "fourth_percent": 0}, "nominal_atomic_percent": {"Ge": 8.0, "Sb": 22.0, "Te": 70.0}, "method": "One cell of this glass, which learned potentials quenched from the melt and DFT then relaxed. One cell's values scatter about the glass's. The melts were cooled under a load, which was chosen to bring six trial glasses near their measured densities. So fast a quench leaves more disorder than a real glass has, and the composition may really crystallise or unmix. The cells were relaxed in r²SCAN+rVV10 at one k-point, without spin, first by VASP and then more tightly by our DFT code, which moved this cell's atoms by up to 0.04 Å. The density, the neighbours, the spectrum and HSE06's levels are our DFT code's, of the cells as it left them. The moduli, the formation energy and any dielectric constant are VASP's, of the cells as VASP had left them. A cell counts as relaxed if no force is over 0.15 eV/Å. A learned potential proposes how the ions follow a strain or a field, and directions in which it slides are pinned. That can leave one cell's modulus a fifth too high. The moduli are Voigt's averages, an upper bound. Neighbours are counted within 0.4 Å of the sum of their covalent radii but not across four-membered rings, and their means are over the atoms. The mean bond length averages each kind of bond's median. The formation energy is from the elements' crystals and molecules, whose runs had their own cutoff and k-meshes, with no correction. The electrons' responses are plain r²SCAN's. The spectrum is our DFT code's, of independent electrons on a 2×2×2 mesh, with the empty bands raised by HSE06's shift. Tauc's line is fitted where α is 100,000 to 400,000 per cm. The index is at 1550 nm, from that spectrum alone. The index leaves out the defects' absorption, below the Tauc gap or under 0.25 eV in r²SCAN. A nearly gapless cell's index can be a fifth from the others'. In plain r²SCAN this cell's gap is 0.27 eV at Γ, but 0.10 eV on the spectrum's mesh, so a gap at Γ overstates its band gap.", "check_against_measurements": {"summary": "Against measurements on chalcogenide films and glasses, this method's mean error, and its root-mean-square error in a change, were: density 3% low and 4% (32 cases, and 1 with no value); Young's modulus 14% low and 20% (32 cases); index 7% high and 11% (18 cases); dielectric constant κ 4% high and 24% (8 cases, and 2 with no value); Tauc gap 22% low and 29% (27 cases). Over amorphous materials of all sorts, they were 1% high and 2% for 50 bond lengths, and 1% high and 13% for 53 coordination numbers. Between like materials the Tauc gap did no better than predicting no change. There were too few cases to judge dielectric constant κ. No formation energy or thermal conductivity was compared. The check didn't have our DFT code's relaxation, spectra and levels, so the errors with those are untested.", "properties": {"density": {"bar": "met", "least_change_taken_as_resolved": "10%"}, "Young's modulus": {"bar": "missed, with an error in a change of 20%, against a bar of 13% and 44% for predicting no change", "least_change_taken_as_resolved": "22%"}, "refractive index": {"bar": "missed, with an error in a change of 11%, against a bar of 3.5% and 22% for predicting no change", "least_change_taken_as_resolved": "13%"}, "mean bond length": {"bar": "missed, with an error in a change of 2.7% among films, against a bar of 2% and 22% for predicting no change", "least_change_taken_as_resolved": "4%"}, "mean coordination number": {"bar": "missed, with an error in a change of 13% (15% among films), against a bar of 10% and 69% for predicting no change", "least_change_taken_as_resolved": "17%"}}, "failed": {"Tauc gap, between like materials": "an error in a change of 29%, against a bar of 9% and 24% for predicting no change"}}, "atoms_in_the_cell": {"Ge": 8, "Sb": 22, "Te": 70}, "density_g_per_cm3": 5.791, "youngs_modulus_gpa": null, "mean_coordination": 2.62, "mean_bond_length_angstrom": 2.835, "formation_energy_ev_per_atom": 0.047, "refractive_index": 4.833, "tauc_gap_ev": 0.495, "bulk_modulus_gpa": null, "shear_modulus_gpa": null, "hse06_gap_between_levels_at_gamma_ev": 0.38, "failures": ["It gave no response to a field. As VASP had left it, its gap in r²SCAN is under 0.25 eV, which is too narrow for a finite field."], "structure_from_the_learned_potential": {"cubic_cell_side_angstrom": 15.04, "positions_angstrom": {"Ge": [[2.819, 12.233, 0.977], [12.864, 10.28, 11.98], [14.484, 2.318, 12.811], [8.038, 11.352, 6.14], [10.963, 7.117, 11.145], [5.525, 8.081, 13.143], [3.677, 8.054, 0.723], [8.893, 10.323, 11.964]], "Sb": [[11.872, 13.955, 11.117], [0.759, 0.428, 1.704], [7.369, 7.462, 5.083], [1.65, 14.968, 6.505], [8.577, 4.641, 14.511], [3.101, 6.197, 8.244], [1.897, 5.264, 12.079], [8.497, 3.949, 9.938], [4.49, 2.356, 1.834], [4.556, 13.082, 4.708], [2.143, 0.507, 9.357], [12.139, 2.617, 0.827], [11.297, 6.744, 4.619], [11.271, 2.726, 6.774], [14.809, 4.994, 4.079], [9.706, 10.679, 2.283], [13.687, 11.13, 2.065], [5.654, 14.281, 12.822], [4.77, 9.531, 7.155], [5.743, 13.243, 8.796], [0.957, 13.816, 12.838], [0.417, 11.084, 5.928]], "Te": [[0.962, 2.567, 7.545], [8.413, 1.986, 3.674], [13.744, 0.641, 9.343], [5.839, 11.66, 14.666], [5.723, 1.804, 11.424], [4.271, 4.777, 10.601], [10.589, 3.516, 12.832], [8.152, 14.317, 2.685], [11.644, 12.007, 13.539], [4.947, 1.176, 8.791], [3.152, 9.91, 2.448], [10.483, 5.727, 8.979], [9.399, 0.758, 11.96], [9.059, 7.681, 12.888], [13.08, 2.751, 3.611], [6.551, 4.475, 7.863], [6.061, 3.692, 3.842], [13.118, 2.989, 10.673], [7.078, 2.228, 14.797], [6.44, 10.098, 4.435], [7.32, 10.54, 8.555], [7.101, 13.82, 6.151], [0.703, 11.529, 14.436], [12.746, 6.104, 12.774], [14.238, 8.483, 13.285], [6.694, 7.249, 8.102], [14.211, 12.147, 10.722], [1.93, 2.357, 12.063], [10.627, 10.892, 5.315], [6.261, 7.767, 0.569], [9.502, 4.595, 5.496], [2.78, 0.111, 14.822], [13.535, 5.866, 6.414], [6.166, 10.371, 12.056], [0.616, 5.871, 9.586], [10.407, 4.708, 1.577], [4.678, 6.548, 4.228], [3.889, 8.699, 9.778], [1.919, 2.56, 3.076], [8.836, 11.572, 14.416], [13.341, 9.688, 4.56], [6.617, 6.191, 11.73], [5.554, 13.867, 1.809], [10.354, 12.861, 9.052], [10.126, 8.47, 6.682], [10.788, 0.313, 5.323], [2.276, 5.954, 1.35], [2.986, 3.975, 6.273], [13.59, 0.086, 13.79], [13.709, 12.909, 7.266], [2.956, 8.432, 13.229], [1.53, 10.173, 9.989], [3.34, 12.151, 7.273], [3.709, 13.078, 11.188], [13.388, 6.449, 2.124], [8.927, 0.145, 14.749], [9.041, 7.627, 2.66], [4.215, 4.335, 14.909], [4.142, 0.749, 5.425], [14.439, 3.934, 14.86], [0.535, 8.269, 2.334], [13.569, 14.874, 5.25], [11.581, 9.328, 9.952], [9.354, 1.644, 8.584], [0.135, 9.021, 7.896], [1.563, 13.127, 3.289], [11.791, 9.304, 0.95], [2.591, 7.946, 5.786], [7.91, 13.432, 11.048], [11.529, 13.003, 2.404]]}}, "structure_relaxed_by_dft": {"cubic_cell_side_angstrom": 15.177, "positions_angstrom": {"Ge": [[2.871, 12.28, 0.859], [12.929, 10.406, 12.012], [14.706, 2.299, 12.891], [8.197, 11.348, 6.388], [10.98, 7.254, 11.252], [5.588, 8.156, 13.296], [3.724, 8.033, 0.75], [8.968, 10.863, 12.325]], "Sb": [[11.951, 14.04, 11.093], [0.736, 0.305, 1.77], [7.208, 7.438, 5.105], [1.621, 0.044, 6.455], [8.796, 4.921, 14.507], [3.215, 6.313, 8.269], [2.001, 5.094, 11.991], [8.539, 3.939, 10.025], [4.558, 2.259, 1.627], [4.7, 13.217, 4.877], [2.07, 0.473, 9.404], [12.273, 2.781, 0.584], [11.458, 6.634, 4.676], [11.391, 2.737, 6.846], [14.915, 4.831, 3.977], [9.753, 10.736, 2.473], [13.711, 11.124, 2.052], [5.763, 14.59, 12.99], [4.77, 9.843, 7.435], [5.717, 13.423, 9.039], [0.88, 13.874, 12.952], [0.405, 11.317, 6.004]], "Te": [[1.138, 2.653, 7.626], [8.628, 2.032, 3.871], [13.928, 0.661, 9.393], [5.83, 11.776, 14.913], [5.692, 1.87, 11.521], [4.47, 4.895, 10.584], [10.739, 3.633, 12.865], [8.328, 14.568, 2.689], [11.52, 12.02, 13.483], [4.959, 1.128, 8.876], [3.207, 9.968, 2.417], [10.472, 5.808, 9.124], [9.516, 0.831, 12.079], [9.113, 8.019, 12.964], [13.037, 2.748, 3.464], [6.704, 4.314, 7.783], [6.159, 3.54, 3.603], [13.384, 3.028, 10.734], [7.182, 2.556, 14.833], [6.512, 10.147, 4.681], [7.366, 10.526, 8.783], [7.193, 13.816, 6.269], [0.725, 11.568, 14.505], [12.746, 6.189, 12.875], [14.17, 8.629, 13.458], [6.557, 7.064, 7.931], [14.326, 12.25, 10.764], [2.042, 2.188, 12.097], [10.851, 10.857, 5.464], [6.309, 7.7, 0.578], [9.581, 4.583, 5.609], [2.663, 0.032, 14.937], [13.756, 5.815, 6.328], [6.022, 10.594, 12.402], [0.717, 5.738, 9.515], [10.566, 4.845, 1.515], [4.52, 6.62, 4.36], [3.854, 8.803, 9.975], [2.079, 2.348, 3.124], [8.715, 11.78, 14.914], [13.552, 9.756, 4.615], [6.82, 6.52, 11.672], [5.671, 14.117, 2.209], [10.381, 13.038, 9.081], [10.363, 8.387, 6.711], [10.883, 0.334, 5.379], [2.319, 5.976, 1.527], [3.158, 4.085, 6.292], [13.721, 0.086, 13.897], [13.74, 13.151, 7.097], [2.992, 8.212, 13.379], [1.422, 10.167, 10.145], [3.278, 12.303, 7.604], [3.805, 13.353, 11.357], [13.605, 6.53, 2.117], [8.927, 0.397, 14.831], [9.304, 7.679, 2.655], [3.967, 4.367, 14.972], [4.244, 0.719, 5.649], [14.673, 4.021, 14.873], [0.616, 8.342, 2.645], [13.75, 0.059, 5.132], [11.705, 9.371, 9.986], [9.508, 1.655, 8.677], [0.103, 9.191, 7.947], [1.677, 13.143, 3.199], [11.699, 9.226, 1.099], [2.606, 8.103, 5.841], [7.935, 13.659, 11.237], [11.704, 13.019, 2.46]]}}, "structure_as_vasp_had_left_it": {"cubic_cell_side_angstrom": 15.183, "positions_angstrom": {"Ge": [[2.883, 12.282, 0.852], [12.942, 10.406, 12.008], [14.719, 2.299, 12.901], [8.209, 11.369, 6.395], [10.99, 7.253, 11.257], [5.589, 8.164, 13.296], [3.719, 8.026, 0.736], [8.958, 10.891, 12.333]], "Sb": [[11.961, 14.052, 11.118], [0.737, 0.298, 1.774], [7.222, 7.454, 5.095], [1.596, 0.046, 6.46], [8.794, 4.941, 14.514], [3.214, 6.325, 8.276], [2.01, 5.102, 12.008], [8.536, 3.937, 10.046], [4.57, 2.262, 1.629], [4.681, 13.229, 4.861], [2.071, 0.489, 9.429], [12.279, 2.777, 0.577], [11.462, 6.62, 4.674], [11.398, 2.728, 6.863], [14.931, 4.825, 3.99], [9.765, 10.721, 2.48], [13.724, 11.119, 2.049], [5.761, 14.596, 12.985], [4.77, 9.843, 7.414], [5.721, 13.423, 9.008], [0.895, 13.88, 12.961], [0.411, 11.324, 6.003]], "Te": [[1.134, 2.666, 7.634], [8.65, 2.028, 3.891], [13.939, 0.661, 9.401], [5.825, 11.796, 14.938], [5.713, 1.875, 11.517], [4.476, 4.903, 10.583], [10.74, 3.643, 12.871], [8.345, 14.558, 2.707], [11.513, 12.017, 13.475], [4.96, 1.132, 8.867], [3.211, 9.961, 2.412], [10.474, 5.805, 9.128], [9.517, 0.804, 12.089], [9.122, 8.025, 12.974], [13.042, 2.741, 3.466], [6.705, 4.306, 7.784], [6.169, 3.559, 3.596], [13.392, 3.033, 10.745], [7.178, 2.558, 14.83], [6.516, 10.169, 4.677], [7.36, 10.539, 8.789], [7.183, 13.841, 6.281], [0.716, 11.575, 14.527], [12.749, 6.18, 12.889], [14.184, 8.631, 13.461], [6.528, 7.057, 7.925], [14.34, 12.26, 10.767], [2.058, 2.176, 12.103], [10.874, 10.851, 5.453], [6.31, 7.702, 0.577], [9.571, 4.57, 5.624], [2.684, 0.026, 14.952], [13.754, 5.808, 6.344], [5.993, 10.615, 12.416], [0.711, 5.742, 9.532], [10.567, 4.842, 1.523], [4.522, 6.622, 4.361], [3.865, 8.816, 9.974], [2.074, 2.352, 3.125], [8.715, 11.795, 14.933], [13.566, 9.738, 4.617], [6.84, 6.532, 11.676], [5.677, 14.156, 2.204], [10.393, 13.046, 9.089], [10.353, 8.384, 6.708], [10.873, 0.329, 5.388], [2.318, 5.97, 1.53], [3.157, 4.098, 6.288], [13.729, 0.088, 13.917], [13.738, 13.159, 7.093], [2.986, 8.2, 13.365], [1.427, 10.187, 10.146], [3.269, 12.311, 7.579], [3.783, 13.372, 11.351], [13.609, 6.521, 2.127], [8.916, 0.385, 14.849], [9.294, 7.665, 2.66], [3.955, 4.364, 14.963], [4.223, 0.731, 5.647], [14.688, 4.028, 14.882], [0.623, 8.344, 2.64], [13.769, 0.07, 5.127], [11.727, 9.362, 9.978], [9.507, 1.647, 8.696], [0.101, 9.198, 7.953], [1.708, 13.147, 3.212], [11.719, 9.225, 1.087], [2.602, 8.117, 5.839], [7.943, 13.652, 11.217], [11.713, 13.016, 2.473]]}}, "notes_on_the_results": {"why_null": "Values of youngs_modulus_gpa, bulk_modulus_gpa and shear_modulus_gpa that aren't known to be sound are left out."}, "run_times": ["melt and quench on a learned NEP in LAMMPS, and an anneal on PET-MAD-S 1.6, 6 runs (100 atoms): 693 to 1,348 s each on 4 vCPUs (AMD EPYC, Intel Xeon).", "r²SCAN+rVV10 relaxation in our DFT code, 3 runs (100 atoms): 98 to 160 s each on 8 vCPUs (AMD EPYC).", "r²SCAN optical spectrum and HSE06 levels in our DFT code, 3 runs (100 atoms): 138 to 322 s each on 16 vCPUs (AMD EPYC, Intel Xeon)."]}